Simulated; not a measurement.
{"title": "PH₂* + H* → PH* + H₂(g), at two bonded surface atoms (Ga–PH₂ and Sb–H) on GaSb(110)", "sort": "elimination from an adsorbed fragment", "process": "epitaxy on GaSb from the vapour, or its doping, pretreatment or contamination", "equation": "PH₂* + H* → PH* + H₂(g)", "surface": "GaSb(110): unreconstructed, and the face of cleavage rather than the usual one of growth. It is clean but for the reacting site. The site is two bonded surface atoms (Ga and Sb), of which the first bears PH₂ and the second H. In the equation, * marks a group on the surface.", "series": [{"series": "elimination from an adsorbed fragment, as the reaction changes (crystal: GaSb; face: (110); cover of the other sites: none; site: two bonded surface atoms)", "what_changes": "the reaction", "here": "PH₂* + H* → PH* + H₂(g), at two bonded surface atoms (Ga–PH₂ and Sb–H)"}, {"series": "elimination from an adsorbed fragment, as the crystal changes (reaction: PH₂* + H* → PH* + H₂(g); face: (110); cover of the other sites: none; site: two bonded surface atoms)", "what_changes": "the crystal", "here": "GaSb, at two bonded surface atoms (Ga–PH₂ and Sb–H)"}], "method": {"slab": "The slab has 5 atomic layers, and was built at the bulk's r²SCAN+rVV10 lattice constants. Its lowest layer is held, as is the underside's ending of H. The top's reconstruction and cover were chosen, and weren't tested against others. For this record DFT relaxed all but the 24 held atoms of the slab's 76 (Ga₃₀Sb₃₀PH₁₅), in a periodic cell of 12.95 by 12.21 Å at 90° (1.58 nm²) that is 30 Å high.", "dft": "Plane-wave PAW DFT in our DFT code, with a cutoff of 510 eV (around which the plane waves fade out), a 2×2 mesh of k-points shifted from Γ by 0.5 and 0.5 of a step, Gaussian smearing of 0.02 eV and a dipole correction. Each gas is one molecule in a box, at the same cutoff. Structures were converged on r²SCAN+rVV10's own forces, to 0.03 eV/Å unless a doubt says otherwise, by our optimiser, in which a learned potential only chooses the next point. Each energy is then a single point with a search for lower electronic states, magnetic ones included. The values in HSE06-D3(BJ), rev-vdW-DF2 and RPBE are such single points on r²SCAN+rVV10's structures, and not those methods' own minima or saddles. RPBE has no dispersion term, so can put a state that dispersion binds, as it does a large adsorbed molecule, far too high.", "search": "Paths were searched with the potential PET-MAD (PET-MAD-S 1.6, learned from r²SCAN without spin), with D3(BJ) added. From 4 choices of reacting atoms it relaxed 110 poses with the bonds half made, tried to climb from 9 of them to saddles, and drove the bonds from 10 other starts, and found 9 paths, repeats included. The choices were of these sorts: the group's H leaves with the other site's H; the group's H leaves with the other site's H, and its P atom bonds to that site. 3 of the lowest paths were then tried in DFT. The record gives one that runs downhill from the gas if there is one, and otherwise the lowest, preferring those without side reactions. Each saddle has a negative curvature in DFT, and was followed down on both sides. A lower path, or another reaction altogether, may exist.", "zero_point_terms": "They are harmonic, from the vibrations of 8 atoms at and around the reacting bonds, with all the others held. Each is for r²SCAN+rVV10's own states, and needn't suit a method whose value is between others."}, "known_errors": ["This sort of step hasn't been checked against measurements. Where 17 of our saddles' energies from the gas were set against experiments, mostly for small molecules on silicon and metals, r²SCAN+rVV10 was off by 0.38 eV on average (70% of their mean size), and too low in 16. On the same structures the error was 0.30 eV (55%) in rev-vdW-DF2, 0.28 eV (51%) in RPBE.", "In 94 random steps of this kind, a second search with two to four times the tries found a path more than 0.1 eV lower, or one with no barrier, in 6, where barriers averaged 1.0 eV. Six slower ones hadn't ended, and neither search can find a mechanism that wasn't among its routes.", "On our structures, mostly of non-metals, VASP's single points repeated 133 of r²SCAN+rVV10's barriers to 0.008 eV on average (1% of their mean size), and 159 reaction energies to 0.012 eV (1%). A finer k-mesh moved such values by under 0.01 eV on average (under 1%), and by 0.17 eV at most.", "Energies are electronic ones, extrapolated to no smearing, with no zero-point, thermal or entropy terms and no spin–orbit coupling. They hold for this slab and coverage, and the slab's size wasn't varied for this case."], "doubts": ["Some of these results are doubtful; see the notes after them."], "reacting_bonds": {"site_and_mechanism": "the group's H leaves with the other site's H", "bonds_to_form": ["H75–H73"], "bonds_to_break": ["P74–H75", "Sb4–H73"]}, "outcome": "Two saddles were found on the path.", "values": [{"quantity": "barrier", "definition": "The energy of saddle 1 less that of the surface before the step. It's the path's largest rise from a minimum to a later saddle. The path itself starts 0.78 eV above the latter, and no barrier between those two was calculated.", "eV": {"r²SCAN+rVV10": 1.35, "HSE06-D3(BJ)": 1.64, "rev-vdW-DF2": 1.13, "RPBE": 1.17}, "agreement": "The slab's 3 methods with dispersion span 0.51 eV, or 38% of r²SCAN+rVV10's value.", "zero_point_term_to_add_eV": {"r²SCAN+rVV10": -0.06}}, {"quantity": "reverse barrier", "definition": "The energy of saddle 1 less that of the path's end. It's the largest such rise on the way back from the path's end.", "eV": {"r²SCAN+rVV10": 0.95, "HSE06-D3(BJ)": 1.18, "rev-vdW-DF2": 0.84, "RPBE": 0.86}, "agreement": "The slab's 3 methods with dispersion span 0.34 eV, or 36% of r²SCAN+rVV10's value.", "zero_point_term_to_add_eV": {"r²SCAN+rVV10": -0.03}}, {"quantity": "reaction energy", "definition": "The energy of the products apart less that of the surface before the step. It's negative where the step releases energy. The surface after was relaxed from this path's end, and may not be in its lowest form.", "eV": {"r²SCAN+rVV10": 0.47, "HSE06-D3(BJ)": 0.58, "rev-vdW-DF2": 0.33, "RPBE": 0.22}, "agreement": "The slab's 3 methods with dispersion agree on the sign, and span 0.25 eV, or 53% of r²SCAN+rVV10's value. RPBE, without dispersion, has the same sign as r²SCAN+rVV10.", "zero_point_term_to_add_eV": {"r²SCAN+rVV10": -0.11}}, {"quantity": "reaction energy before anything leaves", "definition": "The energy of the path's end less that of the surface before the step.", "eV": {"r²SCAN+rVV10": 0.4, "HSE06-D3(BJ)": 0.47, "rev-vdW-DF2": 0.29, "RPBE": 0.31}, "agreement": "The slab's 3 methods with dispersion agree on the sign, and span 0.18 eV, or 45% of r²SCAN+rVV10's value. RPBE, without dispersion, has the same sign as r²SCAN+rVV10.", "zero_point_term_to_add_eV": {"r²SCAN+rVV10": -0.03}}, {"quantity": "desorption energy of what leaves", "definition": "The energy of the products apart less that of the path's end. It includes the surface's relaxation afterwards, and no barrier to it was searched for.", "eV": {"r²SCAN+rVV10": 0.07, "HSE06-D3(BJ)": 0.11, "rev-vdW-DF2": 0.04, "RPBE": -0.09}, "agreement": "The slab's 3 methods with dispersion agree on the sign, and span 0.07 eV. RPBE, without dispersion, has the opposite sign to r²SCAN+rVV10.", "zero_point_term_to_add_eV": {"r²SCAN+rVV10": -0.08}}], "rate_constants": {"about": "log₁₀ of rates in s⁻¹ over one saddle at one site, by harmonic transition-state theory. Each takes its method's energies, and r²SCAN+rVV10's quantum vibrations of the atoms that the zero-point terms cover, with those under 50 cm⁻¹ raised to that. The spread is that of the methods with dispersion. It isn't the whole error, since tunnelling, other paths, anharmonic motion and the other atoms' entropy are left out. None is given where a barrier is too low for the theory, or from a molecule that the method binds by under 3kT. They haven't been checked against measurements, and aren't rates of growth or etching.", "tables": [{"of": "From the surface before the step over saddle 1.", "rates": [{"celsius": 400, "log10_per_second": {"r²SCAN+rVV10": 4.0, "HSE06-D3(BJ)": 1.8, "rev-vdW-DF2": 5.6, "RPBE": 5.3}, "spread_in_decades": 3.8}, {"celsius": 550, "log10_per_second": {"r²SCAN+rVV10": 5.8, "HSE06-D3(BJ)": 4.0, "rev-vdW-DF2": 7.1, "RPBE": 6.9}, "spread_in_decades": 3.1}, {"celsius": 700, "log10_per_second": {"r²SCAN+rVV10": 7.1, "HSE06-D3(BJ)": 5.5, "rev-vdW-DF2": 8.2, "RPBE": 8.0}, "spread_in_decades": 2.7}]}]}, "notes": ["Where two minima follow each other on the path, the saddle between them wasn't located. They can differ in conformation or in bonding."], "states": {"about": "All of these are r²SCAN+rVV10's, unless a key names another method. An atom's number is its place in the cell, and a bonded neighbour is any atom within about 1.3 times the sum of the covalent radii, which at a saddle can be a mere contact. Energies count from the surface before the step, with any arriving gas far away. An imaginary wavenumber is from DFT's curvature along a direction that the optimiser's model gave, so its size is a lower limit. Stiff vibrations are the harmonic ones above 1300 cm⁻¹, of the atoms around the reacting bonds alone. Atoms' moments are Hirshfeld's. A slab's gap and edges are those of the whole thin slab at its k-points, surface states and underside included, so they aren't the material's own. Those points omit Γ, so they can overstate even the slab's gap, and serve only to compare states. Where a molecule has no bound empty level, its LUMO is a state of its box. The dipole is the whole cell's, and is positive where its positive end is on top.", "in_order": [{"state": "the surface before the step", "is": "a minimum", "energy_eV": 0.0, "lengths_Å": {"H75–H73": 3.75, "P74–H75": 1.42, "Sb4–H73": 1.71}, "stiff_vibrations_per_cm": [1926, 2358, 2373], "bonded_neighbours_Å": {"Sb4": "H73 1.71, Ga7 2.64, Ga16 2.66, Ga8 2.73", "H73": "Sb4 1.71", "P74": "H75 1.42, H76 1.42, Ga8 2.36", "H75": "P74 1.42"}, "bader_charges_e": {"Sb4": 0.02, "H73": -0.28, "P74": 0.72, "H75": -0.51}, "gap_eV": {"r²SCAN+rVV10": 1.34, "HSE06-D3(BJ)": 1.7}, "band_edges_from_the_vacuum_eV": {"r²SCAN+rVV10": {"highest_filled": -5.03, "lowest_empty": -3.69}, "HSE06-D3(BJ)": {"highest_filled": -5.19, "lowest_empty": -3.49}}, "dipole_e_Å": 0.03}, {"state": "the path's start", "is": "a minimum", "energy_eV": 0.78, "lengths_Å": {"H75–H73": 3.1, "P74–H75": 1.42, "Sb4–H73": 1.82}, "other_bonds_since_the_reactants": "Ga7–H73 formed, and Sb4–Ga7 parted"}, {"state": "saddle 1", "is": "a saddle", "energy_eV": 1.35, "lengths_Å": {"H75–H73": 2.97, "P74–H75": 1.42, "Sb4–H73": 2.56}, "angles_deg": {"P74–H75–H73": 115, "Sb4–H73–H75": 81}, "imaginary_wavenumber_per_cm": 653, "stiff_vibrations_per_cm": [1709, 2366, 2380], "bonded_neighbours_Å": {"Sb4": "Ga16 2.64, Ga8 2.65, Ga7 2.92", "H73": "Ga7 1.60", "P74": "H75 1.42, H76 1.42, Ga8 2.36", "H75": "P74 1.42"}, "bader_charges_e": {"Sb4": -0.15, "H73": -0.33, "P74": 0.74, "H75": -0.51}, "moments_muB": {"cell": 0.0, "Sb4": 0.18}, "gap_eV": {"r²SCAN+rVV10": 0.1, "HSE06-D3(BJ)": 0.33}, "dipole_e_Å": -0.12, "other_bonds_since_the_reactants": "Ga7–H73 formed"}, {"state": "intermediate 1", "is": "a minimum", "energy_eV": 0.67, "lengths_Å": {"H75–H73": 3.5, "P74–H75": 1.42, "Sb4–H73": 3.48}, "other_bonds_since_the_reactants": "Ga7–H73 formed"}, {"state": "intermediate 2", "is": "a minimum", "energy_eV": 0.44, "lengths_Å": {"H75–H73": 2.44, "P74–H75": 1.41, "Sb4–H73": 3.44}, "other_bonds_since_the_reactants": "Sb4–P74 and Ga7–H73 formed, and Sb4–Ga8 parted"}, {"state": "saddle 2", "is": "a saddle", "energy_eV": 0.92, "lengths_Å": {"H75–H73": 1.04, "P74–H75": 1.68, "Sb4–H73": 3.22}, "angles_deg": {"P74–H75–H73": 156, "Sb4–H73–H75": 65}, "imaginary_wavenumber_per_cm": 787, "stiff_vibrations_per_cm": [1436, 2391], "bonded_neighbours_Å": {"Sb4": "P74 2.54, Ga16 2.67, Ga7 2.68", "H73": "Ga7 1.73", "P74": "H76 1.42, H75 1.68, Ga8 2.33, Sb4 2.54", "H75": "P74 1.68"}, "bader_charges_e": {"Sb4": -0.06, "H73": -0.31, "P74": 0.12, "H75": 0.12}, "gap_eV": {"r²SCAN+rVV10": 1.43, "HSE06-D3(BJ)": 1.78}, "dipole_e_Å": 0.14, "other_bonds_since_the_reactants": "Sb4–P74 and Ga7–H73 formed, and Sb4–Ga8 parted"}, {"state": "the path's end", "is": "a minimum", "energy_eV": 0.4, "lengths_Å": {"H75–H73": 0.75, "P74–H75": 2.99, "Sb4–H73": 4.08}, "stiff_vibrations_per_cm": [2346, 4285], "bonded_neighbours_Å": {"Sb4": "P74 2.57, Ga7 2.63, Ga16 2.71", "H73": "H75 0.75", "P74": "H76 1.43, Ga8 2.29, Sb4 2.57", "H75": "H73 0.75"}, "bader_charges_e": {"Sb4": -0.02, "H73": -0.02, "P74": 0.05, "H75": 0.01}, "gap_eV": {"r²SCAN+rVV10": 1.42, "HSE06-D3(BJ)": 1.76}, "dipole_e_Å": 0.04, "other_bonds_since_the_reactants": "Sb4–P74 formed, and Sb4–Ga8 parted"}, {"state": "the surface after the step", "is": "a minimum", "stiff_vibrations_per_cm": [2344], "bonded_neighbours_Å": {"Sb4": "P74 2.58, Ga7 2.62, Ga16 2.69", "P74": "H76 1.43, Ga8 2.29, Sb4 2.58"}, "bader_charges_e": {"Sb4": -0.03, "P74": 0.05}, "gap_eV": {"r²SCAN+rVV10": 1.4, "HSE06-D3(BJ)": 1.75}, "band_edges_from_the_vacuum_eV": {"r²SCAN+rVV10": {"highest_filled": -5.09, "lowest_empty": -3.69}, "HSE06-D3(BJ)": {"highest_filled": -5.24, "lowest_empty": -3.49}}, "dipole_e_Å": 0.02, "other_bonds_since_the_reactants": "Sb4–P74 formed, and Sb4–Ga8 parted"}, {"state": "the leaving gas", "is": "a molecule of H₂", "lengths_Å": {"H75–H73": 0.74}, "stiff_vibrations_per_cm": [4429], "bonded_neighbours_Å": {"H73": "H75 0.74", "H75": "H73 0.74"}, "bader_charges_e": {"H73": 0.0, "H75": 0.0}, "homo_lumo_gap_eV": {"r²SCAN+rVV10": 10.91, "HSE06-D3(BJ)": 11.49}}]}, "structures": {"about": "Positions in Å of the reacting groups and the atoms that hold them, with the vacuum along +z. The slab is periodic in its plane, so two bonded atoms may be printed a cell apart. The minima and saddles are r²SCAN+rVV10's.", "the path's start": "Sb4 2.38 4.15 16.30; Ga7 -0.40 5.75 15.43; Ga8 4.42 5.89 16.10; Ga16 2.14 3.06 13.90; H73 1.22 5.54 16.15; P74 4.32 7.32 17.98; H75 2.91 7.26 18.11; H76 4.52 6.25 18.90", "saddle 1": "Sb4 2.32 4.20 16.27; Ga7 -0.11 5.76 15.79; Ga8 4.37 5.87 16.03; Ga16 2.11 3.11 13.88; H73 0.84 6.16 17.02; P74 4.32 7.42 17.82; H75 3.28 6.81 18.57; H76 5.36 6.85 18.60", "saddle 2": "Sb4 1.75 3.94 16.39; Ga7 -0.21 5.71 15.90; Ga8 4.64 5.94 15.70; Ga16 2.23 3.07 13.91; H73 0.35 6.72 17.19; P74 2.92 6.03 17.25; H75 1.38 6.68 17.36; H76 3.42 5.55 18.49", "the path's end": "Sb4 1.79 4.09 16.45; Ga7 -0.23 5.53 15.57; Ga8 4.55 5.91 15.81; Ga16 2.25 3.11 13.97; H73 -0.61 7.19 17.60; P74 2.95 6.17 17.43; H75 0.13 7.12 17.71; H76 3.66 5.35 18.36"}, "notes_on_the_results": {"doubts": ["The path's start lies 0.78 eV above the surface before the step. No path up to it was converged, so a higher saddle may lie there."]}, "run_times": ["relaxations with the learned potential PET-MAD and D3(BJ) (76 atoms): 20 s on 8 vCPUs (AMD EPYC).", "search for the step's paths with the learned potential PET-MAD and D3(BJ) (76 atoms): 1,666 s on 16 vCPUs (AMD EPYC).", "r²SCAN+rVV10 relaxation in our DFT code, with the learned potential PET-MAD choosing the steps, 2 runs (74 to 76 atoms): 94 to 188 s each on 16 vCPUs (AMD EPYC, Intel Xeon).", "r²SCAN+rVV10 single point in our DFT code, with a search for lower electronic states, 9 runs (74 to 76 atoms): 173 to 1,961 s each on 16 vCPUs (AMD EPYC, Intel Xeon, Intel Xeon 6975P-C).", "r²SCAN+rVV10 search for saddles and their ends in our DFT code, with the learned potential PET-MAD choosing the steps (76 atoms): 14,996 s on 16 vCPUs (Intel Xeon).", "r²SCAN+rVV10 relaxation of a molecule in our DFT code, with the learned potential PET-MAD choosing the steps (2 atoms): 17 s on 8 vCPUs (Intel Xeon).", "r²SCAN+rVV10 single point of a molecule in our DFT code, with a search for lower electronic states (2 atoms): 20 s on 8 vCPUs (Intel Xeon).", "rev-vdW-DF2 single point of a molecule in our DFT code, with a search for lower electronic states (2 atoms): 23 s on 8 vCPUs (Intel Xeon).", "RPBE single point of a molecule in our DFT code, with a search for lower electronic states (2 atoms): 8 s on 8 vCPUs (Intel Xeon).", "HSE06-D3(BJ) single point of a molecule in our DFT code, with a search for lower electronic states (2 atoms): 14 s on 8 vCPUs (Intel Xeon).", "rev-vdW-DF2 single point in our DFT code, with a search for lower electronic states (76 atoms): 237 s on 16 vCPUs (Intel Xeon).", "RPBE single point in our DFT code, with a search for lower electronic states (76 atoms): 372 s on 16 vCPUs (Intel Xeon).", "HSE06-D3(BJ) single point in our DFT code, with a search for lower electronic states (76 atoms): 26 s on one H100.", "rev-vdW-DF2 single points on 4 structures in our DFT code, with a search for lower electronic states (76 atoms): 1,075 s on 16 vCPUs (Intel Xeon 6975P-C).", "RPBE single points on 4 structures in our DFT code, with a search for lower electronic states (76 atoms): 1,170 s on 16 vCPUs (Intel Xeon).", "HSE06-D3(BJ) single points on 4 structures in our DFT code, with a search for lower electronic states (76 atoms): 119 s on one H100.", "r²SCAN+rVV10 force constants by finite differences in our DFT code, 5 runs (74 to 76 atoms): 608 to 9,011 s each on 16 vCPUs (AMD EPYC, Intel Xeon, Intel Xeon 6975P-C).", "r²SCAN+rVV10 force constants by finite differences in our DFT code (2 atoms): 34 s on 8 vCPUs (Intel Xeon)."]}